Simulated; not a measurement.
{"title": "SiI₂ leaving (*Si)₂SiI₂, on Si(100)-(2×1), with one H on each dimer atom (after 1 HI)", "sort": "desorption of a product", "process": "chemical etching, by neutral molecules or atoms in a vacuum, with no ions, light or solvent", "equation": "(*Si)₂SiI₂ → the surface without it + SiI₂(g)", "notation": "A star marks an atom that is bound to the rest of the solid, a dot a dangling bond, and (g) one molecule or atom in the gas.", "surface": "Si(100)-(2×1), with one H on each dimer atom. On the reacting Si atom, I took the place of H. The surface had already been through (*Si)₂(*SiH)SiI + HI(g) → (*Si)₂SiI₂ + *SiH₂. Each earlier step gave the lowest such product that a search found, whatever its barrier.", "series": [{"series": "A surface atom desorbs with its end groups (the atom's end groups: I₂; the atom's bonds to the solid: 2; the earlier steps: 1 × HI; what leaves with it: I₂)", "what_changes": "the surface and its site", "here": "Si(100)-(2×1), with one H on each dimer atom; site 1; (*Si)₂SiI₂"}, {"series": "A surface atom desorbs with its end groups (the surface: Si(100)-(2×1), with one H on each dimer atom; the site: 1; the atom's end groups: X₂; the atom's bonds to the solid: 2; the earlier steps: 1 × HX; what leaves with it: X₂)", "what_changes": "the halogen X", "here": "I"}], "method": {"slab": "The slab was cut from the bulk crystal, with 7 atomic layers and an H-capped back. The lowest 2 layers and their H are held. For this record DFT relaxed all but the 32 held atoms of the slab's 82 (Si₅₆H₂₄I₂), in a periodic cell of 10.87 by 10.87 Å at 90° (1.18 nm²) that is 25 Å high. The cell's sides and the held atoms' places were set beforehand, with our DFT code, another plane-wave PAW code.", "dft": "Plane-wave PAW DFT in VASP 6.6.1, with a cutoff of 500 eV, a 2×2 mesh of k-points shifted from Γ by 0.5 and 0.5 of a step, Gaussian smearing of 0.01 eV and a dipole correction. Each gas is one molecule in a box, at the same cutoff. The PAW datasets are VASP's H_GW, I and Si, whose projectors are applied in real space on slabs. Structures were converged on r²SCAN+rVV10's own forces, to 0.03 eV/Å unless a doubt says otherwise, by our optimiser, in which a learned potential only chooses the next point. Each energy is then a single point from a fresh start, with its total moment held at a whole number. Where a closed shell on a slab had orbitals that polarise easily, or a narrow gap, a start with opposed moments was tried too, and a triplet if that won, if the gap was narrow or, in r²SCAN+rVV10, if one atom had filled and empty levels close together. A molecule with a small gap was tried at other total moments. Other methods began from r²SCAN+rVV10's moments, and on a slab kept an open shell's total. The lowest state is given, and that search can miss a lower one. The values in HSE06-D3(BJ), rev-vdW-DF2 and RPBE are such single points on r²SCAN+rVV10's structures, and not those methods' own minima or saddles. RPBE has no dispersion term, so can put a state that dispersion binds, as it does a large adsorbed molecule, far too high. Short launches in RPBE start each run, seed its spins, and print the charges of r²SCAN+rVV10's orbitals, which they then hold still. Their energies and forces, of which VASP can warn, aren't used. HSE06's exact exchange is on VASP's coarser grid (PRECFOCK = Fast), which by an estimate puts about 1% of such cases off by 0.02 to 0.05 eV, or over 10% of a small value.", "search": "Paths were searched with the potential PET-MAD (PET-MAD-S 1.6, learned from r²SCAN without spin), with D3(BJ) added. From 2 choices of reacting atoms it relaxed 112 poses with the bonds half made, tried to climb from 10 of them to saddles, and drove the bonds from 10 other starts, and found 14 paths, repeats included. The choices were of these sorts: directly; with its two neighbours drawn together. 3 of the lowest paths were then tried in DFT. The record gives the lowest, preferring those without side reactions. A lower path, or another reaction altogether, may exist. Beside those counts, a second search from 27 new starts, with another learned potential, offered DFT one further path. The lowest product was also sought by a second search, from new starts.", "clusters": "A value “on a cluster” is the slab's in HSE06-D3(BJ), plus the named method's less HSE06-D3(BJ)'s on H18I2Si12, which is cut from each structure around the reacting atoms, with H on its 16 cut bonds. A gas is its own cluster. Those runs are PySCF's, all-electron and scalar-relativistic (X2C), with density fitting and no counterpoise correction. The functionals are in x2c-TZVPPall with added diffuse functions, and the VV10 and rVV10 terms are evaluated on densities that were converged without them. Whatever the cluster leaves out, such as most of a molecule's binding by dispersion, stays the hybrid's. As a test of the cut, the change from r²SCAN+rVV10 to HSE06-D3(BJ) in the reaction energy differs by 0.34 eV between cluster and slab, or 11% of that value. In six steps of deposition, ωB97M-V's values on a cluster lay a mean 0.07 eV (6%) from its values on the whole slab in our DFT code, mostly binding more, and 0.19 eV (25%) for one adsorption.", "zero_point_terms": "They are harmonic, from the vibrations of 13 atoms at and around the reacting bonds, with all the others held. DFT's are from central differences of 0.03 Å, which soften the turning of an X–H, so that a free H₂'s or HF's reads up to about 200i cm⁻¹. "}, "known_errors": ["Against seven measured activation energies of eliminations from silanes, halodisilanes and germanes in the gas, r²SCAN+rVV10 with zero-point terms was off by 0.18 eV on average (8%), and missed our mark on the changes between like reactions (0.28 eV off, or about 100% of their mean size). On those molecules ωB97M-V (7%) and CCSD(T) (5%) met our marks. Taking SiF₂, SiCl₂, GeCl₂ or GeBr₂ out of a whole dimer on a perfect (100) terrace needed about twice the energy that their measured desorption temperatures imply (2.1 eV or 93% more, for an assumed prefactor of 10¹⁴ per second), which missed our mark, so a real face probably loses them by another route. These checks, and any counts of repeated searches, are from calculations in our DFT code, another code. The quickest 26 of 28 steps that were searched afresh in both codes had the same sort of outcome, though in one a search found only a part of the path. Their r²SCAN+rVV10 barriers and other energies differed by a mean 0.018 eV (under 2%), and by at most 0.05 eV but for two reaction energies (0.13 and 0.28 eV), whose searches probably found different products. The other 2 weren't compared.", "In a random 44 steps with a whole barrier, a harder search from another seed moved that by a mean 0.04 eV (3%), and lowered no highest saddle by over 0.05 eV, but in two it found only a barrier 0.3 or 0.5 eV (5 or 48%) higher. Of eight with a partial or stray path, it lowered one by 1.05 eV (75% of those barriers' mean). Of 11 with no barrier, it gave a saddle in one. ", "Energies are electronic ones, extrapolated to no smearing, with no zero-point, thermal or entropy terms and no spin–orbit coupling. They hold for this slab and coverage, and the slab's size wasn't varied for this case.", "A surface that earlier steps prepared may not be in its lowest form. "], "doubts": ["This is the flat monohydride, whereas a wafer that was last cleaned in HF is rougher and richer in H."], "reacting_bonds": {"mechanism_searched": "The reacting Si atom and its I₂ are drawn away from every atom that holds them.", "site_and_mechanism": "with its two neighbours drawn together", "bonds_to_break": ["Si49–Si41", "Si49–Si48"], "pairs_that_the_search_drew_together": ["Si41–Si48"]}, "outcome": "No saddle was found. The atoms were dragged into the product's bonding, and fell out of it when they were let go. So as far as it was followed, the step needs only the rise to the products apart. The rest of the way to the gas wasn't calculated.", "values": [{"quantity": "rise with no saddle", "definition": "The energy of the products apart less that of the surface before the step. r²SCAN+rVV10 found no saddle on the way. The other methods didn't test for one.", "eV": {"r²SCAN+rVV10": 3.14, "HSE06-D3(BJ)": 3.68, "rev-vdW-DF2": 2.8, "RPBE": 1.4, "ωB97M-V on a cluster": 3.5}, "agreement": "The slab's 3 methods with dispersion span 0.88 eV, or 28% of r²SCAN+rVV10's value.", "zero_point_term_to_add_eV": {"r²SCAN+rVV10": -0.08}}, {"quantity": "reaction energy", "definition": "The energy of the products apart less that of the surface before the step. It's negative where the step releases energy. The surface after is the lowest of 2 relaxed forms.", "eV": {"r²SCAN+rVV10": 3.14, "HSE06-D3(BJ)": 3.68, "rev-vdW-DF2": 2.8, "RPBE": 1.4, "ωB97M-V on a cluster": 3.5}, "agreement": "The slab's 3 methods with dispersion agree on the sign, and span 0.88 eV, or 28% of r²SCAN+rVV10's value. RPBE, without dispersion, has the same sign as r²SCAN+rVV10.", "zero_point_term_to_add_eV": {"r²SCAN+rVV10": -0.08}}], "notes": ["A separate search over sites and conformers found no product of this equation alone that lies more than 0.05 eV below this path's."], "states": {"about": "All of these are r²SCAN+rVV10's, unless a key names another method. An atom's number is its place in the cell, and a bonded neighbour is any atom within about 1.3 times the sum of the covalent radii, which at a saddle can be a mere contact. Energies count from the surface before the step, with any arriving gas far away. Stiff vibrations are the harmonic ones above 1300 cm⁻¹, of the atoms around the reacting bonds alone. A slab's gap and edges are those of the whole thin slab at its k-points, surface states and underside included, so they aren't the material's own. Those points omit Γ, so they can overstate even the slab's gap, and serve only to compare states. Where a molecule has no bound empty level, its LUMO is a state of its box. The dipole is the whole cell's, and is positive where its positive end is on top. Bader's charges are left out where their basins were doubtful, and on a slab with covalent bonds between like atoms, where their signs can mislead. Hirshfeld's are on another scale, and are usually several times smaller. ", "in_order": [{"state": "the surface before the step", "is": "a minimum", "energy_eV": 0.0, "lengths_Å": {"Si49–Si41": 2.35, "Si49–Si48": 2.35, "Si41–Si48": 3.9}, "stiff_vibrations_per_cm": [2160, 2162], "bonded_neighbours_Å": {"Si41": "Si49 2.35, Si50 2.36, Si37 2.36, Si34 2.38", "Si48": "Si49 2.35, Si56 2.35, Si36 2.35, Si33 2.38", "Si49": "Si48 2.35, Si41 2.35, I80 2.46, I81 2.48"}, "hirshfeld_charges_e": {"Si41": -0.01, "Si48": -0.01, "Si49": 0.1}, "gap_eV": {"r²SCAN+rVV10": 1.74, "HSE06-D3(BJ)": 2.17}, "band_edges_from_the_vacuum_eV": {"r²SCAN+rVV10": {"highest_filled": -5.34, "lowest_empty": -3.6}, "HSE06-D3(BJ)": {"highest_filled": -5.59, "lowest_empty": -3.43}}, "dipole_e_Å": -0.01}, {"state": "the path's start", "is": "a minimum", "energy_eV": 0.0, "lengths_Å": {"Si49–Si41": 2.35, "Si49–Si48": 2.35, "Si41–Si48": 3.9}}, {"state": "the path's end", "is": "no minimum, but the point to which the atoms were dragged", "energy_eV": 2.88, "lengths_Å": {"Si49–Si41": 5.0, "Si49–Si48": 5.65, "Si41–Si48": 3.15}}, {"state": "the surface after the step", "is": "a minimum", "lengths_Å": {"Si41–Si48": 3.15}, "stiff_vibrations_per_cm": [2150, 2152], "bonded_neighbours_Å": {"Si41": "Si37 2.35, Si34 2.38, Si50 2.46", "Si48": "Si36 2.35, Si33 2.38, Si56 2.46"}, "hirshfeld_charges_e": {"Si41": 0.02, "Si48": 0.02}, "gap_eV": {"r²SCAN+rVV10": 1.01, "HSE06-D3(BJ)": 1.39}, "band_edges_from_the_vacuum_eV": {"r²SCAN+rVV10": {"highest_filled": -5.36, "lowest_empty": -4.34}, "HSE06-D3(BJ)": {"highest_filled": -5.59, "lowest_empty": -4.2}}, "dipole_e_Å": 0.01}, {"state": "the leaving gas", "is": "a molecule of SiI₂", "bonded_neighbours_Å": {"Si49": "I81 2.48, I80 2.48"}, "hirshfeld_charges_e": {"Si49": 0.17}, "homo_lumo_gap_eV": {"r²SCAN+rVV10": 2.46, "HSE06-D3(BJ)": 3.12}}]}, "structures": {"about": "Positions in Å of the reacting groups and the atoms that hold them, with the vacuum along +z. The minima and saddles are r²SCAN+rVV10's. The slab is periodic in its plane, so two bonded atoms may be printed a cell apart.", "the path's start": "Si33 -0.03 5.46 12.48; Si34 2.69 8.18 12.49; Si36 2.77 2.76 12.31; Si37 5.40 5.38 12.31; Si41 4.14 6.76 13.74; Si48 1.37 4.01 13.74; Si49 2.78 5.37 15.05; Si50 5.94 7.66 14.96; Si56 0.48 2.20 14.96; I80 1.51 6.78 16.61; I81 4.00 4.05 16.75", "the surface after the step": "Si33 0.02 5.47 12.48; Si34 2.69 8.14 12.48; Si36 2.78 2.78 12.26; Si37 5.37 5.37 12.26; Si41 3.89 6.49 13.70; Si48 1.66 4.26 13.70; Si50 5.77 7.50 14.91; Si56 0.65 2.38 14.91"}, "run_times": ["search for the lowest product with the learned potential PET-MAD and D3(BJ), 2 runs (82 atoms): 64 to 351 s each on 16 vCPUs (AMD EPYC, Intel Xeon).", "relaxations with the learned potential PET-MAD and D3(BJ) (82 atoms): 111 s on 8 vCPUs (AMD EPYC).", "search for the step's paths with the learned potential PET-MAD and D3(BJ) (82 atoms): 2,190 s on 16 vCPUs (AMD EPYC).", "starts for a second search with the learned potential PET-MAD and D3(BJ) (82 atoms): 290 s on 8 vCPUs (Intel Xeon).", "searches for saddles and their ends with a learned potential, and not DFT (82 atoms): 41 s on one shared H100.", "single points on a second search's paths with the learned potential PET-MAD and D3(BJ) (82 atoms): 46 s on 4 vCPUs (AMD EPYC).", "first guesses at the step's saddles with the learned potential PET-MAD and D3(BJ) (82 atoms): 315 s on 16 vCPUs (AMD EPYC).", "relaxations with a learned potential, and not DFT (79 atoms): 9 s on one shared H100.", "checks of the proposed structures with the learned potential PET-MAD and D3(BJ) (82 atoms): 19 s on 8 vCPUs (Intel Xeon).", "single points of a molecule or a capped cluster in HSE06-D3(BJ), ωB97M-V, r²SCAN+rVV10, in a triple-zeta basis, in PySCF, 2 runs (29 to 32 atoms): 268 to 475 s each on 16 vCPUs (AMD EPYC).", "single points of a molecule or a capped cluster in HSE06-D3(BJ), ωB97M-V, r²SCAN+rVV10, in a triple-zeta basis, in PySCF (3 atoms): 30 s on 8 vCPUs (AMD EPYC)."]}